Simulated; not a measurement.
{"formula": "CaSbS2F", "space_group": "P4/nmm", "property": "effective masses", "method": {"name": "r²SCAN+rVV10 without spin–orbit coupling or phonons, as the bare bands' conductivity masses, averaged over each edge's carriers at 300 K", "program": "The DFT code and BoltzTraP2 26.3.1", "known_error": "Our tests don't cover masses that fail their checks, or that are from a gap under 0.1 eV."}, "caution": "Some of these results are doubtful; see the notes after them.", "values": {"electron_mass_mₑ": null, "hole_mass_mₑ": null}, "structure": {"origin_choice": 2, "cell": {"a": 3.861, "c": 13.556}, "sites": [["Ca", "2c", 0.25, 0.25, 0.0981], ["Sb", "2c", 0.25, 0.25, 0.6381], ["S", "2c", 0.25, 0.25, 0.3815], ["S", "2c", 0.25, 0.25, 0.8147], ["F", "2a", 0.75, 0.25, 0]], "relaxed_in": "r²SCAN+rVV10", "starting_structure": "a calculated one, made by putting other elements into a structure from the Materials Project or the Crystallography Open Database and relaxing it with the learned potential PET-OMat"}, "ground_state": {"method": "r²SCAN+rVV10", "program": "dft", "energy_above_hull_meV_per_atom": 4, "magnetic_order": "none"}, "notes_on_the_results": {"notes": ["Carrier masses, by BoltzTraP2 on the DFT code's bands in r²SCAN+rVV10 without spin–orbit coupling, whose gap is 0.09 eV. They are averaged over the carriers in all of a band edge's valleys at 300 K, with one relaxation time. Below, k is in the reciprocal axes of the conventional cell. The figures in these notes are only a guide, and aren't given as values.", "Electrons, whose edge lies at a point near k = (0.49, 0.01, 0.02): 0.050 mₑ in the ab plane and 4.60 along c, with a harmonic mean of 0.075. Their band comes within 0.02 eV of that edge at a point near k = (0.49, 0, 0.44), where the gap counts as direct. Their density-of-states mass, with all bands and valleys, is 0.80 mₑ. At the edge's own wavevector, the next band lies 0.12 eV higher. Among the states within 0.1 eV of the edge, that vertical distance falls to zero.", "Holes, whose edge lies at a point near k = (0.49, 0, 0.02): 0.025 mₑ in the ab plane and 2.70 along c, with a harmonic mean of 0.038. Their band comes within 0.02 eV of that edge at a point near k = (0.49, 0, 0.44), where the gap counts as direct. Their density-of-states mass, with all bands and valleys, is 0.37 mₑ. At the edge's own wavevector, the next band lies 0.14 eV lower. Among the states within 0.1 eV of the edge, that vertical distance falls to zero.", "The interpolation failed our checks on a uniform k-mesh of 256 points, so these masses are from one of 726, with any finer points near the band edges.", "With a gap under 0.1 eV the masses are unsure, since a slight error in the levels could close it, or change a light mass greatly.", "The remaining notes are on the crystal's structure and ground state.", "In r²SCAN+rVV10, a gap as narrow as this crystal's is often half the real one, or less."]}, "run_times": {"this_property": ["r²SCAN+rVV10 single point with band energies, 3 runs (10 atoms, 128 k-points): from 11 s (bands at 2 k-points) to 17 s (bands at 40 k-points) on 4 vCPUs (AMD EPYC), summing to 41 s.", "r²SCAN+rVV10 single point with band energies, 11 runs (10 atoms, 128 k-points): from 8 s (bands at 110 k-points) to 22 s (bands at 721 k-points) on 16 vCPUs (AMD EPYC), summing to 2.3 min.", "BoltzTraP2, band interpolation and Boltzmann transport (10 atoms, 6 bands, 612 irreducible k-points): 14 s on 4 vCPUs (AMD EPYC).", "BoltzTraP2, band interpolation and Boltzmann transport (10 atoms, 6 bands, 1,707 irreducible k-points): 1.8 min on 32 vCPUs (AMD EPYC).", "Together these used 96 vCPU-minutes."]}}